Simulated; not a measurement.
{"formula": "C2H8Cl3CuN", "space_group": "P-1", "property": "band gap and magnetic moments under pressure", "method": {"name": "r²SCAN+rVV10, from cells of slightly less and more volume with the shape and atoms relaxed, at 0 K", "program": "dft", "known_error": "In our tests of r²SCAN on nine mostly stiff crystals without moments, the gap's dE/d ln V was on average 1.0 eV from the measured one and its dE/dP 7 meV per GPa, though a soft crystal's error per GPa can be many times that, and those tests say nothing of a magnet's slopes."}, "notes": ["Its molecules, chains or layers are only weakly bound to one another, so the modulus, and any slope per GPa, is rough.", "The remaining notes are on the crystal's structure and ground state.", "r²SCAN binds monovalent Cu in halides too weakly against divalent Cu and the metal, by 0.3 to 0.5 eV for each Cu atom in our tests against measurement. So it makes the real CuCl, CuBr and CuI unstable, and halides with less Cu too stable.", "Without a U, the gap in r²SCAN+rVV10 of a compound with moments on an open d shell can be several times too narrow.", "r²SCAN+rVV10 can choose the wrong magnetic order, or give one to a crystal that really has none."], "caution": "Some of these results are doubtful; see the notes after them.", "values": {"gap_slope_with_pressure_meV_per_GPa": -21.8, "gap_slope_with_log_volume_eV": 0.31, "least_direct_gap_slope_with_log_volume_eV": -0.03, "log_moment_slope_with_log_volume": 0.02, "hydrostatic_bulk_modulus_GPa": 14.0}, "structure": {"cell": {"a": 8.259, "b": 9.473, "c": 10.366, "alpha": 74.65, "beta": 69.29, "gamma": 65.58}, "sites": [["N", "2i", 0.1244, 0.4925, 0.2339], ["N", "2i", 0.2028, 0.9712, 0.6734], ["H", "2i", 0.0109, 0.6669, 0.7142], ["H", "2i", 0.0174, 0.9157, 0.6177], ["H", "2i", 0.0156, 0.587, 0.207], ["H", "2i", 0.0525, 0.883, 0.3661], ["H", "2i", 0.0662, 0.0237, 0.2137], ["H", "2i", 0.1067, 0.4889, 0.338], ["H", "2i", 0.118, 0.3556, 0.1076], ["H", "2i", 0.1964, 0.0542, 0.7241], ["H", "2i", 0.226, 0.8006, 0.8489], ["H", "2i", 0.2362, 0.2479, 0.2385], ["H", "2i", 0.2786, 0.9899, 0.5717], ["H", "2i", 0.289, 0.6326, 0.1664], ["H", "2i", 0.3021, 0.7259, 0.6878], ["H", "2i", 0.3184, 0.5178, 0.0421], ["H", "2i", 0.4124, 0.4275, 0.1872], ["H", "2i", 0.44, 0.8059, 0.7252], ["Cu", "2i", 0.3525, 0.1437, 0.9137], ["Cu", "2i", 0.4198, 0.3462, 0.5716], ["C", "2i", 0.0113, -0.0033, 0.6781], ["C", "2i", 0.117, 0.3458, 0.2148], ["C", "2i", 0.2999, 0.8137, 0.7388], ["C", "2i", 0.2989, 0.5199, 0.1511], ["Cl", "2i", 0.0681, 0.1701, 0.9185], ["Cl", "2i", 0.197, 0.3064, 0.5243], ["Cl", "2i", 0.3018, 0.4021, 0.8271], ["Cl", "2i", 0.3094, 0.6073, 0.474], ["Cl", "2i", 0.4119, 0.8817, 0.0067], ["Cl", "2i", 0.4436, 0.9146, 0.3548]], "relaxed_in": "r²SCAN+rVV10", "starting_structure": "a calculated one from the Materials Project"}, "ground_state": {"method": "r²SCAN+rVV10", "program": "dft", "energy_above_hull_meV_per_atom": 60, "band_gap_eV": 1.08, "magnetic_order": "ferrimagnetic", "kind_of_order_is_decided_in_this_method": false}, "notes_on_the_results": {"notes": ["With 2% less and more volume (steps of 0.02 in ln V), and the shape and atoms relaxed, in the same magnetic order, the pressure changes by +0.30 and −0.26 GPa, which is a bulk modulus of 14.0 GPa. Each 1% of volume changes a by 0.51%, b by 0.35% and c by 0.29%, and the angles too.", "The r²SCAN+rVV10 gap changes by −7 meV when squeezed and by +5 meV when stretched, so dE/d ln V is 0.31 eV and dE/dP is −21.8 meV per GPa.", "The least direct gap changes by 0 meV when squeezed and by −1 meV when stretched, so its dE/d ln V is −0.03 eV and its dE/dP is 2.0 meV per GPa.", "The integral of the spin density's size, which is 0.07 μB per atom, changes by −0.05% when squeezed and by +0.04% when stretched, so d ln m/d ln V is 0.02. The net moment doesn't change.", "A slope of under 1 eV in the volume is within the method's error, so even its sign is unsure.", "The remaining notes are on the crystal's structure and ground state.", "The magnetic order is undecided, since the lowest states are too close to rank with confidence.", "The gap depends on the order: in r²SCAN+rVV10 and on the same k-points, another state, with opposed spins and no net moment, has a gap that is 0.07 eV wider."]}, "run_times": {"this_property": ["r²SCAN+rVV10 relaxation in a fixed cell, 11 runs (60 atoms, 60 k-points, spin-polarised): from 1.8 min (3 steps) to 12 min (6 steps) on 16 vCPUs, summing to 74 min.", "r²SCAN+rVV10 single point with band energies, 3 runs (60 atoms, 60 k-points, bands at 67 k-points, spin-polarised): 4.3 to 9.4 min each on 16 vCPUs (Intel Xeon), summing to 22 min.", "Together these used 26 vCPU-hours."]}}